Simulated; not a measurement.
{"material": "amorphous Hf₀.₉B₀.₁O₁.₉₅ on Si", "family": "amorphous insulators on silicon, germanium and other cubic channels", "design": {"channel": "Si", "host": "Hf", "guest": "B", "share": 0.1, "nitrogen": 0}, "what": "one cell of amorphous Hf₀.₉B₀.₁O₁.₉₅", "formula": "Hf31B4O68", "method": "Quenched from the melt with the learned potential PET-MAD, which also gave the vibrations, and relaxed with its cell in r²SCAN (our DFT code). The gap with vibrations is from one snapshot, so its difference from the gap at rest is noisy. A gap is at Γ. It passes over one filled level for every 20 anions, and up to as many empty ones that are spread over fewer than ten atoms. The optical permittivity is from r²SCAN in VASP.", "check_against_measurements": {"summary": "This method failed its check, against internal photoemission from one group on 12 channels and photoemission from seven groups on silicon. Between channels, a change in the insulator's conduction edge over the channel's valence edge was 0.68 eV off (root mean square), where 0.5 was allowed and predicting no change gives 0.70. A change of insulator was 0.69 eV off for electrons, against 0.64, and 0.87 for holes, against 0.92. Without silica, both were about twice as far off as predicting no change. Against internal photoemission, the conduction edges of insulators other than silica lay 0.5 eV too low on silicon, on average, and 0.5 eV too high on germanium. Barriers for holes were 0.7 eV too high on average, and Al₂O₃'s and HfO₂'s on silicon 0.9 to 2.3 eV too high. Nine of the alloy channels weren't compared, SiGe among them. The channel's gap, which the barrier for electrons subtracts, is unchecked, as are the density, the permittivity and the bonds.", "properties": {}}, "caveats": ["By our own rule, a cell is partly crystallised if its cations' strongest Bragg peak is over half a perfect crystal's. Glassy ones have 0.15 to 0.4 of it, and some lie between.", "The hybrid's gaps of these glasses can miss those of real films by about 2 eV either way. Silica's is 9.9 eV against a measured 8.9 (Afanas'ev and Stesmans, 2000)."], "quench_ps": 14.1, "partly_crystallised": false, "density_g_cm3": 8.607, "optical_permittivity_zz": 4.074, "gap_ev": {"r2scan": 4.746, "hse06": 5.671, "dielectric_dependent_pbe0": 6.389, "dielectric_dependent_pbe0_with_vibrations": 6.387}, "cations": {"B": {"anions_around": 3.5, "median_bond_angstrom": 1.414}, "Hf": {"anions_around": 6.677, "median_bond_angstrom": 2.119}}, "largest_force_left_ev_angstrom": 0.053, "structure_from_learned_potential": {"lattice_angstrom": [[10.894, 0.0, 0.0], [0.0, 10.894, 0.0], [0.0, 0.0, 10.894]], "sites_fractional": [["O", 0.3461, 0.4904, 0.3939], ["O", 0.0659, 0.9754, 0.2486], ["O", 0.3526, 0.5307, 0.8625], ["Hf", 0.0946, 0.1202, 0.3626], ["O", 0.1802, 0.2719, 0.4513], ["O", 0.0225, 0.2194, 0.2211], ["Hf", 0.0496, 0.8432, 0.9209], ["O", 0.2992, 0.0383, 0.7165], ["O", 0.3885, 0.1896, 0.574], ["Hf", 0.2577, 0.0651, 0.8973], ["O", 0.8147, 0.0524, 0.2108], ["O", 0.4052, 0.7413, 0.5351], ["O", 0.8584, 0.5581, 0.4514], ["B", 0.0593, 0.6997, 0.5978], ["O", 0.591, 0.0082, 0.3758], ["Hf", 0.5434, 0.6543, 0.1451], ["O", 0.5249, 0.5595, 0.7216], ["Hf", 0.4994, 0.0918, 0.7006], ["O", 0.3592, 0.7413, 0.1405], ["Hf", 0.3834, 0.1714, 0.1475], ["Hf", 0.5243, 0.8366, 0.4207], ["O", 0.6855, 0.0705, 0.6395], ["Hf", 0.2843, 0.5952, 0.2445], ["O", 0.7491, 0.2421, 0.403], ["O", 0.5198, 0.9085, 0.7845], ["Hf", 0.3004, 0.7131, 0.954], ["O", 0.6996, 0.6133, 0.043], ["O", 0.9486, 0.9052, 0.7825], ["O", 0.1146, 0.4939, 0.3127], ["O", 0.4561, 0.3003, 0.0292], ["Hf", 0.8026, 0.7721, 0.0831], ["O", 0.8099, 0.3518, 0.6331], ["Hf", 0.3125, 0.849, 0.6618], ["O", 0.7028, 0.3893, 0.9083], ["Hf", 0.7804, 0.964, 0.7813], ["O", 0.6152, 0.4461, 0.5224], ["O", 0.1291, 0.4196, 0.8761], ["Hf", 0.2083, 0.4474, 0.5099], ["B", 0.3908, 0.5722, 0.7432], ["O", 0.6865, 0.0615, 0.9145], ["B", 0.1872, 0.3445, 0.7972], ["Hf", 0.5943, 0.7325, 0.7931], ["Hf", 0.3099, 0.4109, 0.9964], ["Hf", 0.0556, 0.3941, 0.1613], ["O", 0.9662, 0.7615, 0.5095], ["Hf", 0.1919, 0.1613, 0.6174], ["O", 0.701, 0.274, 0.119], ["O", 0.2646, 0.0987, 0.2731], ["Hf", 0.6091, 0.2279, 0.9538], ["Hf", 0.5516, 0.9409, 0.9849], ["Hf", 0.998, 0.5623, 0.8606], ["Hf", 0.8211, 0.1838, 0.5752], ["O", 0.4168, 0.52, 0.1156], ["O", 0.3781, 0.9046, 0.3282], ["O", 0.5582, 0.088, 0.1079], ["O", 0.1614, 0.7902, 0.0645], ["O", 0.5719, 0.2612, 0.7607], ["O", 0.7055, 0.8335, 0.9123], ["O", 0.1073, 0.5962, 0.5236], ["O", 0.2524, 0.8752, 0.8598], ["O", 0.277, 0.2698, 0.8465], ["O", 0.8922, 0.7106, 0.2292], ["O", 0.3825, 0.7081, 0.7624], ["O", 0.1892, 0.5267, 0.093], ["O", 0.7212, 0.8232, 0.6747], ["O", 0.8828, 0.422, 0.2415], ["Hf", 0.0056, 0.6554, 0.3572], ["O", 0.9088, 0.9127, 0.0321], ["O", 0.6284, 0.8294, 0.1451], ["O", 0.2275, 0.2855, 0.109], ["O", 0.9917, 0.1379, 0.5206], ["O", 0.9753, 0.6405, 0.6893], ["O", 0.3452, 0.997, 0.0669], ["O", 0.2133, 0.0307, 0.4889], ["O", 0.339, 0.5202, 0.6302], ["O", 0.1513, 0.7822, 0.6343], ["O", 0.4532, 0.0976, 0.8907], ["O", 0.4954, 0.7435, 0.9619], ["O", 0.1151, 0.0141, 0.0012], ["O", 0.0936, 0.1325, 0.7864], ["O", 0.9429, 0.453, 0.0189], ["Hf", 0.9646, 0.0725, 0.1068], ["Hf", 0.7672, 0.444, 0.0882], ["O", 0.4787, 0.6672, 0.3233], ["O", 0.7449, 0.5945, 0.7429], ["O", 0.878, 0.1367, 0.7531], ["O", 0.1378, 0.6697, 0.8666], ["Hf", 0.7469, 0.4323, 0.3819], ["O", 0.1628, 0.3464, 0.6724], ["Hf", 0.6651, 0.4204, 0.722], ["Hf", 0.4818, 0.5737, 0.499], ["Hf", 0.6675, 0.1344, 0.2611], ["B", 0.9752, 0.1502, 0.8337], ["O", 0.924, 0.6967, 0.9555], ["O", 0.4547, 0.9589, 0.5579], ["O", 0.172, 0.7338, 0.304], ["O", 0.6415, 0.6975, 0.4913], ["Hf", 0.3954, 0.0803, 0.4178], ["O", 0.4763, 0.2069, 0.3007], ["O", 0.9493, 0.1777, 0.9525], ["Hf", 0.8088, 0.6824, 0.5894], ["Hf", 0.2352, 0.8945, 0.2016], ["O", 0.6538, 0.5036, 0.2436]]}, "structure_after_r2scan": {"lattice_angstrom": [[10.764, 0.12, -0.043], [0.12, 10.999, 0.103], [-0.043, 0.103, 10.862]], "sites_fractional": [["O", 0.3488, 0.49, 0.3948], ["O", 0.0646, 0.975, 0.2507], ["O", 0.3549, 0.5264, 0.8596], ["Hf", 0.0927, 0.1194, 0.3592], ["O", 0.1735, 0.273, 0.4485], ["O", 0.021, 0.2183, 0.2148], ["Hf", 0.0489, 0.8443, 0.9197], ["O", 0.2956, 0.0418, 0.7148], ["O", 0.3888, 0.191, 0.5702], ["Hf", 0.2561, 0.0641, 0.8963], ["O", 0.816, 0.0483, 0.218], ["O", 0.4161, 0.7449, 0.5425], ["O", 0.8638, 0.5549, 0.4536], ["B", 0.0645, 0.7017, 0.5965], ["O", 0.5896, 0.0099, 0.3761], ["Hf", 0.5451, 0.6552, 0.148], ["O", 0.53, 0.5612, 0.7228], ["Hf", 0.497, 0.0949, 0.6995], ["O", 0.3591, 0.7435, 0.1421], ["Hf", 0.383, 0.1714, 0.1458], ["Hf", 0.527, 0.8382, 0.4213], ["O", 0.6829, 0.0669, 0.6374], ["Hf", 0.2848, 0.5959, 0.2444], ["O", 0.7482, 0.2425, 0.4036], ["O", 0.5117, 0.9082, 0.7854], ["Hf", 0.3, 0.7099, 0.9563], ["O", 0.7025, 0.6136, 0.0455], ["O", 0.948, 0.9038, 0.7763], ["O", 0.116, 0.4955, 0.3143], ["O", 0.4574, 0.3008, 0.0288], ["Hf", 0.803, 0.7731, 0.0809], ["O", 0.8139, 0.3469, 0.6316], ["Hf", 0.3149, 0.8529, 0.6628], ["O", 0.7011, 0.3878, 0.9105], ["Hf", 0.7762, 0.9591, 0.7799], ["O", 0.6181, 0.4473, 0.5247], ["O", 0.1284, 0.423, 0.872], ["Hf", 0.2097, 0.4453, 0.5084], ["B", 0.3925, 0.572, 0.7421], ["O", 0.6833, 0.057, 0.913], ["B", 0.1867, 0.3431, 0.798], ["Hf", 0.5905, 0.7328, 0.7948], ["Hf", 0.31, 0.4135, 0.9964], ["Hf", 0.0574, 0.3956, 0.1634], ["O", 0.9654, 0.7621, 0.5071], ["Hf", 0.1794, 0.1605, 0.6147], ["O", 0.7042, 0.2707, 0.1198], ["O", 0.2628, 0.0994, 0.2697], ["Hf", 0.6112, 0.2254, 0.9536], ["Hf", 0.5465, 0.941, 0.9868], ["Hf", 0.9958, 0.5666, 0.86], ["Hf", 0.8187, 0.1812, 0.5763], ["O", 0.4173, 0.5273, 0.1087], ["O", 0.377, 0.9045, 0.3294], ["O", 0.56, 0.0887, 0.1077], ["O", 0.1597, 0.7897, 0.0649], ["O", 0.5761, 0.2601, 0.7593], ["O", 0.7027, 0.8315, 0.911], ["O", 0.114, 0.5983, 0.5241], ["O", 0.2511, 0.8756, 0.8594], ["O", 0.273, 0.2663, 0.8545], ["O", 0.891, 0.7103, 0.2293], ["O", 0.3809, 0.706, 0.7641], ["O", 0.188, 0.5295, 0.0923], ["O", 0.7162, 0.8174, 0.6748], ["O", 0.8836, 0.4187, 0.2438], ["Hf", 0.0075, 0.6566, 0.3586], ["O", 0.9043, 0.9163, 0.0279], ["O", 0.6267, 0.8288, 0.1463], ["O", 0.2281, 0.2922, 0.1141], ["O", 0.9931, 0.136, 0.5244], ["O", 0.982, 0.6435, 0.6883], ["O", 0.3495, 0.9944, 0.0657], ["O", 0.2147, 0.0331, 0.4875], ["O", 0.3418, 0.5217, 0.6294], ["O", 0.1551, 0.7846, 0.6301], ["O", 0.4507, 0.0998, 0.8904], ["O", 0.4945, 0.7431, 0.9637], ["O", 0.1159, 0.0142, 0.006], ["O", 0.0883, 0.1346, 0.788], ["O", 0.9424, 0.4551, 0.02], ["Hf", 0.9608, 0.0715, 0.1063], ["Hf", 0.766, 0.4415, 0.0884], ["O", 0.4757, 0.6671, 0.3252], ["O", 0.7586, 0.585, 0.7442], ["O", 0.8712, 0.1324, 0.7553], ["O", 0.1371, 0.6713, 0.8674], ["Hf", 0.7512, 0.4324, 0.3843], ["O", 0.1669, 0.344, 0.6719], ["Hf", 0.6693, 0.4194, 0.7228], ["Hf", 0.4833, 0.5756, 0.4991], ["Hf", 0.6684, 0.1364, 0.2627], ["B", 0.9688, 0.151, 0.8351], ["O", 0.9239, 0.7009, 0.955], ["O", 0.4559, 0.9608, 0.5582], ["O", 0.1732, 0.7338, 0.3035], ["O", 0.6474, 0.6949, 0.4835], ["Hf", 0.3954, 0.0817, 0.4177], ["O", 0.4744, 0.2083, 0.2979], ["O", 0.9428, 0.1801, 0.9528], ["Hf", 0.8114, 0.6798, 0.5891], ["Hf", 0.235, 0.8944, 0.1994], ["O", 0.6519, 0.5005, 0.2449]]}, "run_times": ["r²SCAN and HSE06 on the channel's crystal in our DFT code (8 atoms): 26 s on 16 vCPUs (Intel Xeon).", "melt, quench and vibrations of the glass with PET-MAD, 6 runs (103 atoms): 1,745 to 2,161 s each on 4 vCPUs (AMD EPYC).", "r²SCAN relaxation of the glass in our DFT code, 6 runs (103 atoms): 133 to 695 s each on 16 vCPUs (AMD EPYC, Intel Xeon).", "levels of the glass in our DFT code, once with HSE06 and twice with dielectric-dependent PBE0, 6 runs (103 atoms): 471 to 980 s each on 16 vCPUs (AMD EPYC).", "melt and quench of the insulator on the channel with PET-MAD, 10 runs (216 atoms): 718 to 1,140 s each on 16 vCPUs (Intel Xeon).", "r²SCAN relaxation of the stack in our DFT code, 10 runs (216 atoms): 165 to 324 s each on 16 vCPUs (AMD EPYC, Intel Xeon)."]}